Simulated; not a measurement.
{"formula": "Sc2Hf3Si4", "space_group": "P2_1/c", "property": "Bader charges", "method": {"name": "r²SCAN, with Bader's analysis of the density", "program": "our DFT code", "known_error": "In our tests on over 100 crystals, our DFT code's and VASP's mean charges of an element differed by 0.01 e in the median, and by about 0.3 e at most, in perchlorates, where our DFT code's match a calculation with all the electrons."}, "notes": ["Sites are numbered by element in the order of the structure's list, and are given only where an element's atoms differ by 0.05 e or more.", "A Bader charge is not an oxidation state: in a salt it's usually smaller, and in an alloy it also counts how the atoms share the space.", "Our own script averages the atoms' charges, and gives any maximum of the density on a bond between two like atoms of a non-metal or metalloid to those atoms.", "Electrons between the atoms, as in an electride, count as an atom's unless the density has a maximum there.", "The values leave out spin–orbit coupling."], "structure": {"cell": {"a": 7.1, "b": 7.111, "c": 6.877, "beta": 108.16}, "sites": [["Sc", "4e", 0.3083, 0.1731, 0.4271], ["Hf", "2a", 0, 0, 0], ["Hf", "4e", 0.2501, 0.6826, 0.2519], ["Si", "4e", 0.0151, 0.1246, 0.6292], ["Si", "4e", 0.4188, 0.5261, 0.6344]], "relaxed_in": "r²SCAN", "starting_structure": "a calculated one from the Alexandria database"}, "values": {"mean_charges_e": {"Sc": 1.52, "Hf": 1.24, "Si": -1.69}, "charges_of_unlike_sites_e": {"Hf1": 1.18, "Hf2": 1.27}, "mean_basin_volumes_Å3": {"Sc": 12.0, "Hf": 15.3, "Si": 23.8}}, "ground_state": {"method": "r²SCAN", "program": "our DFT code", "energy_above_hull_meV_per_atom": 16, "magnetic_order": "none"}, "run_times": {"this_property": ["Our DFT code, r²SCAN single point with Bader charges (18 atoms, 280 k-points): 30 s on 16 vCPUs (AMD EPYC)."]}}